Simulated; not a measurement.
{"formula": "CoBr2", "space_group": "P-3m1", "property": "the electronic and static permittivities, Born charges and optical vibrations at Γ", "method": {"name": "the dielectric response, starting from the crystal as relaxed in r²SCAN+rVV10", "program": "our DFT code", "run_in": "r²SCAN+rVV10, with HSE06's ε∞", "by_quantity": ["birefringence: HSE06, on the structure from r²SCAN+rVV10, of the electrons alone, at long wavelengths; in size", "electronic permittivity: HSE06, on the structure from r²SCAN+rVV10", "refractive index: HSE06, on the structure from r²SCAN+rVV10, of the electrons alone, at long wavelengths"], "in_general": "Perturbation theory gives the electronic permittivity and, except in most magnets, the Born charges. Where it can't take the ground state's functional, another stands in. Harmonic vibrations give the ions' part. Against measurements, r²SCAN's electronic permittivity was typically 5% off (HSE06's 2%), at worst 31% high or 66% low, and the top frequency 3%. Across 120 crystals, r²SCAN's static permittivity was typically 4% off below 20, and 21% above. Our DFT code gives the electrons' response and force constants. A repeat uses VASP. Our own scripts take slopes where runs give only forces or Berry phases, impose symmetry and sum rules, find the modes, and apply Gonze and Lee's formulas."}, "structure": {"cell": {"a": 3.719, "c": 6.061}, "sites": [["Co", "1a", 0, 0, 0], ["Br", "2d", "1/3", "2/3", 0.2353]], "relaxed_in": "r²SCAN+rVV10", "starting_structure": "a calculated one from the Materials Project"}, "values": {"electronic_permittivity": "4.09 (in HSE06, on the structure from r²SCAN+rVV10)", "static_permittivity": 6.2, "refractive_index": "2.023 (in HSE06, on the structure from r²SCAN+rVV10)", "birefringence": "0.208 (in HSE06, on the structure from r²SCAN+rVV10)", "lowest_optical_vibration_at_Γ_in_cm⁻¹": "103 (in r²SCAN+rVV10)", "highest_vibration_at_Γ_without_the_longitudinal_shift_in_cm⁻¹": "196 (in r²SCAN+rVV10)", "highest_vibration_at_Γ_with_the_longitudinal_shift_in_cm⁻¹": 225}, "notes_on_the_results": {"notes": ["Our DFT code calculated the vibrations at Γ and the Born charges in r²SCAN+rVV10, from the forces and the Berry phases with atoms moved, for the relaxed crystal, in its magnetic order. Perturbation theory here doesn't take that functional with spin, so the electronic permittivity is HSE06's, on the same structure. The field's k-mesh was a little too coarse. So the response is corrected by half of the change that PBEsol+U shows from that mesh to a converged one, since HSE06's electronic permittivity changed by about that share in our tests. Uncorrected, its mean is 4.06. In our tests HSE06's electronic permittivity was 5% below the measured one in MnO, and 7 to 25% below PBEsol+U's in four oxides.", "Electronic permittivity ε∞, with the ions held: 4.37 in the plane of a and b and 3.54 along c, with a mean of 4.09. Well below the gap and above the vibrations, the mean gives a refractive index of 2.023, and the birefringence is 0.208, with the lower index for a field along c.", "Born charges in e, as means over directions: Co +1.98 (principal values +1.25, +2.34 and +2.34), Br −0.99 (principal values −1.17, −1.17 and −0.63).", "Static permittivity, with the ions free and the cell held: 7.16 in the plane of a and b and 4.18 along c, with a mean of 6.17. Of the 2.07 that the ions add to the mean, 1.86 comes from the vibration at 176 cm⁻¹ (kinetic energy 73% Co and 27% Br) and 0.21 from that at 196 cm⁻¹ (73% Co and 27% Br). The polar vibrations' mean frequency, weighted by what each adds and taken over inverse squares, is 178 cm⁻¹.", "Optical vibrations at Γ, without the longitudinal shift, in cm⁻¹: 103 (×2), 164, 176* (×2), 196*. Those marked * are infrared-active. The lowest one's kinetic energy is 100% Br, and the highest one's 73% Co and 27% Br. With the field that a long polar wave brings, the highest frequency in any direction is 225 cm⁻¹.", "For comparison, the crystal was relaxed again and calculated wholly in PBEsol, with a U of 3.32 eV on Co, without dispersion forces. Its volume there is 4.3% larger. That gives a mean electronic permittivity of 4.50 and a static one of 6.35, with the lowest vibration at 100 cm⁻¹."], "on_the_method": {"caveats": ["Our DFT code calculated the vibrations at Γ and the Born charges in r²SCAN+rVV10, from the forces and the Berry phases with atoms moved, for the relaxed crystal, in its magnetic order. Perturbation theory here doesn't take that functional with spin, so the electronic permittivity is HSE06's, on the same structure. The field's k-mesh was a little too coarse. So the response is corrected by half of the change that PBEsol+U shows from that mesh to a converged one, since HSE06's electronic permittivity changed by about that share in our tests. Uncorrected, its mean is 4.06. In our tests HSE06's electronic permittivity was 5% below the measured one in MnO, and 7 to 25% below PBEsol+U's in four oxides."]}}, "run_times": {"this_calculation": ["Our DFT code, r²SCAN+rVV10 finite-difference Γ-point phonons with their ground state (6 atoms, 144 k-points, spin-polarised): 1.9 min on 16 vCPUs (AMD EPYC).", "Our DFT code, r²SCAN+rVV10 single point with Berry-phase polarisation, 4 runs (6 atoms, 192 k-points, spin-polarised): 73 s to 2.8 min each on 4 vCPUs (Intel Xeon), summing to 9.5 min.", "Our DFT code, HSE06 single point (6 atoms, 36 k-points, spin-polarised): 97 s on 16 vCPUs (AMD EPYC).", "Our DFT code, HSE06 DFPT permittivity and Born charges with their ground state (6 atoms, 36 k-points, spin-polarised): 8.8 min on 16 vCPUs (Intel Xeon).", "Our DFT code, PBEsol+U single point, 7 runs (6 atoms, spin-polarised): from 1 s (50 k-points, light settings) to 9 s (72 k-points) on 4 vCPUs, summing to 33 s.", "Our DFT code, PBEsol+U search for the lowest filling of the orbitals, 3 runs (6 atoms, 36 k-points, spin-polarised, light settings): 1 to 7 s each on 4 vCPUs, summing to 10 s.", "Our DFT code, PBEsol+U single point with band energies, 4 runs (6 atoms, 300 k-points, spin-polarised): from 3 s (bands at 14 k-points) to 25 s (bands at 62 k-points) on 4 vCPUs, summing to 41 s.", "Our DFT code, PBEsol+U DFPT permittivity and Born charges with their ground state (6 atoms, 36 k-points, spin-polarised): 12 s on 4 vCPUs (AMD EPYC).", "Our DFT code, PBEsol+U DFPT permittivity and Born charges with their ground state (6 atoms, 144 k-points, 192-point k-mesh for the field's response in a reduced basis, 1,600-point k-mesh for the sum of the electric susceptibility, spin-polarised): 3.1 min on 16 vCPUs (AMD EPYC).", "Our DFT code, PBEsol+U relaxation, 2 runs (6 atoms, spin-polarised): 26 s (72 k-points, 11 steps) and 55 s (300 k-points, 4 steps) on 4 vCPUs (Intel Xeon).", "Our DFT code, PBEsol+U DFPT Γ-point phonons, permittivity and Born charges with their ground state (6 atoms, 144 k-points, 192-point k-mesh for the field's response in a reduced basis, 1,600-point k-mesh for the sum of the electric susceptibility, spin-polarised): 1.9 min on 16 vCPUs (Intel Xeon).", "Together these used 5.5 vCPU-hours."]}}